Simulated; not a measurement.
{"formula": "YSc3C2S2", "space_group": "P3m1", "property": "elastic stiffness", "method": {"name": "r²SCAN, from the stresses under strains of about 2% with the atoms relaxed, at 0 K", "program": "dft", "known_error": "In our tests of r²SCAN on semiconductors and insulators without moments, the bulk modulus was typically 6% from the measured one (167 crystals), and the shear modulus 4%, mostly too high (57). The strained cells have tetrahedra with Blöchl's correction."}, "notes": ["The constants are the independent ones, in Voigt's notation, with x along a and y in the plane of a and b.", "The first three moduli are a polycrystal's, as Hill's means of Reuss's and Voigt's bounds, and they give the sound speeds and the Debye temperature. The hydrostatic bulk modulus is a single crystal's, in the limit of zero pressure. The minimum conductivity is Cahill's estimate of what vibrations alone would carry in the same solid fully disordered, at high temperature, and isn't the crystal's.", "An elastically stable crystal can still have unstable vibrations."], "caution": "The crystal's structure or ground state is in some doubt; see the notes after the results.", "values": {"bulk_modulus_GPa": 127, "shear_modulus_GPa": 89.9, "young_modulus_GPa": 218, "poisson_ratio": 0.21, "elastically_stable": true, "elastic_constants_GPa": {"C11": 245, "C12": 71.8, "C13": 58.8, "C33": 272, "C44": 87.0, "C14": -6.5}, "density_g_per_cm3": 3.97, "hydrostatic_bulk_modulus_GPa": 127, "bulk_modulus_bounds_GPa": [127, 127], "shear_modulus_bounds_GPa": [89.4, 90.4], "universal_anisotropy_index": 0.05, "bulk_over_shear_modulus": 1.41, "young_moduli_along_x_y_z_GPa": [217, 217, 251], "linear_compressibilities_along_x_y_z_per_TPa": [2.69, 2.69, 2.51], "longitudinal_sound_speed_km_per_s": 7.88, "transverse_sound_speed_km_per_s": 4.76, "mean_sound_speed_km_per_s": 5.26, "debye_temperature_K": 617, "minimum_lattice_thermal_conductivity_W_per_m_K": 1.5}, "structure": {"cell": {"a": 3.516, "c": 12.175}, "sites": [["Y", "1a", 0, 0, 0], ["Sc", "1a", 0, 0, 0.302], ["Sc", "1b", "1/3", "2/3", 0.5008], ["Sc", "1b", "1/3", "2/3", 0.7876], ["C", "1c", "2/3", "1/3", 0.4017], ["C", "1c", "2/3", "1/3", 0.8878], ["S", "1a", 0, 0, 0.6445], ["S", "1b", "1/3", "2/3", 0.1596]], "relaxed_in": "r²SCAN", "starting_structure": "a calculated one from the Open Quantum Materials Database"}, "ground_state": {"method": "r²SCAN", "program": "dft", "energy_above_hull_meV_per_atom": 40, "magnetic_order": "none"}, "notes_on_the_results": {"notes": ["The remaining notes are on the crystal's structure and ground state.", "In r²SCAN, a gap as narrow as this crystal's is often half the real one, or less."]}, "run_times": {"this_property": ["r²SCAN relaxation in a fixed cell for the elastic constants, 4 runs (8 atoms, 2,166 k-points, 5 steps): 35 to 51 s each on 16 vCPUs (AMD EPYC), summing to 3.0 min."]}}